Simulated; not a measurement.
{"formula": "Sr3Fe3NbSi2O14", "space_group": "P321", "property": "lattice thermal conductivity", "of": {"temperature_K": 600}, "method": {"name": "the phonons' Boltzmann equation with three-phonon, four-phonon and isotope scattering but none by spins, and wave-like tunnelling between branches, on forces from r²SCAN+U", "program": "The DFT code, phono3py 4.13 and FourPhonon 1.3, with our own scripts for the force constants", "known_error": "In our tests near 300 K, some in PBEsol, crystals that were too anharmonic for this method or had imaginary modes came out at 0.3 to 4 times the measured value."}, "notes": ["The crystal is taken as perfectly ordered, and any mixing of its elements on one kind of site, as in a solid solution, would usually lower the conductivity, and greatly if their masses differ widely.", "An element's sites are numbered in the order in which the structure lists them.", "Wavevectors q are in the reciprocal axes of the conventional cell.", "The remaining notes are on the crystal's structure and ground state.", "In our tests on oxides, the gap in r²SCAN with a U missed measured ones by 0.5 eV on average, and was about as often too wide as too narrow.", "r²SCAN+U can choose the wrong magnetic order, or give one to a crystal that really has none."], "caution": "Some of these results are doubtful; see the notes after them.", "values": {"conductivity_W_per_m_K": null}, "structure": {"cell": {"a": 8.321, "c": 5.141}, "sites": [["Sr", "3e", 0.4302, 0, 0], ["Fe", "3f", 0.7519, 0, 0.5], ["Nb", "1a", 0, 0, 0], ["Si", "2d", "1/3", "2/3", 0.4605], ["O", "2d", "1/3", "2/3", 0.7718], ["O", "6g", 0.0842, 0.2188, 0.7689], ["O", "6g", 0.1669, 0.6923, 0.3289]], "relaxed_in": "r²SCAN+U (U = 2.5 eV on Fe)", "starting_structure": "a calculated one from the Materials Cloud three-dimensional crystals database, as copied in the data set Massive Atomic Diversity"}, "ground_state": {"method": "r²SCAN+U", "program": "dft", "energy_above_hull_meV_per_atom": 13, "magnetic_order": "ferrimagnetic", "kind_of_order_is_decided_in_this_method": false}, "notes_on_the_results": {"notes": ["The conductivity isn't settled, since at 600 K the calculated widths of its phonons are on average 10.1% of their frequencies, and we trust this perturbation theory only up to 8%. The fitted force constants give no imaginary phonon.", "The solution itself came to 1.12 W/(m K), as a mean over directions. That and the figures below may be far off, and count as no values. In our tests, crystals that were too anharmonic mostly came out at 0.4 to 0.9 times their measured conductivities, but CuI at 4 times. The force constants were fitted to the forces in 62 randomly displaced supercells, with Born charges found by perturbation theory with PBEsol+U, on the crystal as relaxed in that, with a U of 3.5 eV on Fe.", "By direction, the solution came to 1.04 W/(m K) in the plane of a and b, and 1.30 along c.", "The forces are those of the ferrimagnetic state that was calculated, at 0 K. Its spins then have less symmetry than the crystal, so the fit averages the force constants over their domains, and misses the harmonic forces by 0.3%. Heat that the spins carry is left out, and so is their scattering of phonons. That scattering would lower the lattice's part, above all where the spins are disordered. In our test at 300 K, MnF₂, MnO and MnTe, and NiO and Fe₂O₃ with a U, came out at 0.7 to 1.4 times their measured conductivities, but Cr₂O₃ at 3.4 times.", "The heat capacity is 2.81 MJ/(m³ K). In displacements as large as classical thermal motion's, the cubic forces are 23% of the harmonic ones. The strongest bonds set that figure, which says little of a loosely held atom. Over all the modes, most of which carry little heat, the phonons' widths are on average 10.1% of their frequencies. Four-phonon collisions make 27% of the scattering of those that carry the heat.", "Half of the heat is carried by phonons below 83 cm⁻¹, and nine tenths below 541, in a spectrum that reaches 1013 and whose widest gap runs from 686 to 763. Half is carried by free paths of over 0.71 nm, in modes that hold 3.0% of the heat capacity. Half is carried by phonons that are faster than 1.9 km/s, and half by those that live longer than 0.41 ps. These medians follow whichever modes still carry the heat, so more scattering can raise them.", "By frequency, in steps of 100 cm⁻¹ from zero, the shares of the heat are 53, 19, 11, 4, 1, 5 and 3%, with 4% above 700. By branch, counted from the lowest at each wavevector, the first 6 carry 16, 19, 8, 5, 2 and 2%, and the other 63 together 48%.", "These are the 8 modes with the largest shares of the heat on this mesh of 225 wavevectors, each with its number of equivalent wavevectors, its frequency, speed and lifetime, and their joint share: branch 2 at q = (1/5, 0, 0), ×6, 27 cm⁻¹, 2.7 km/s, 2.7 ps, 4.4%; branch 1 at q = (1/5, 0, 0), ×6, 24 cm⁻¹, 2.6 km/s, 2.8 ps, 4.0%; branch 1 at q = (0, 0, 1/9), ×2, 19 cm⁻¹, 3.2 km/s, 5.4 ps, 3.2%; branch 2 at q = (1/5, 0, 1/9), ×6, 36 cm⁻¹, 3.0 km/s, 2.1 ps, 3.2%; branch 2 at q = (0, 1/5, 1/9), ×6, 35 cm⁻¹, 2.6 km/s, 2.4 ps, 2.7%; branch 3 at q = (0, 0, 1/9), ×2, 46 cm⁻¹, 5.8 km/s, 1.4 ps, 2.7%; branch 4 at q = (0, 1/5, 1/9), ×6, 67 cm⁻¹, 4.8 km/s, 0.66 ps, 2.6%; branch 2 at q = (0, 0, 1/9), ×2, 24 cm⁻¹, 2.9 km/s, 5.1 ps, 2.4%. The modes nearest Γ also stand for the longer waves that the mesh misses, so their shares, and those of the lowest frequencies, depend on the mesh. The four-phonon rates are sampled at random, so the lifetime and share of a mode that is scattered mostly that way can be far off.", "It would be 14% higher without four-phonon scattering, the same with one isotope of each element, and the same by relaxation times, which treat every collision as resisting the flow. Tunnelling between modes gives 71% of it, or 0.80 W/(m K), which is left out of the shares of the heat above. Our own correction for the longest sound waves, which phono3py's mesh samples poorly, gives 3% of the conductivity. In grains of 100 nm, whose walls scatter every phonon, it is 1.11 W/(m K), or 99% as much. Of the heat in those grains, tunnelling aside, half is carried below 89 cm⁻¹ and nine tenths below 548, and the lowest three branches carry 41%. With the bulk crystal's tunnelling, the conductivity within such a grain is 1.03 W/(m K) along a, 1.03 along b and 1.28 along c. Tunnelling isn't calculated again for the mean values without four-phonon scattering, with one isotope of each element and in grains, but is held at 0.80 W/(m K).", "By the fitted force constants, the lowest optical mode at Γ is 45 cm⁻¹, with 78% of its kinetic energy on O (48% on O2 and 29% on O3) and 18% on Sr; and the lowest mode of the waves that double the cell, at M, is 45 cm⁻¹, with 62% of its kinetic energy on O (58% on O2), 18% on Nb and 11% on Fe.", "At 600 K its phonons are strongly damped. Heat then also shifts their frequencies, which is left out, and can change the value by a third or more.", "A separate calculation of its harmonic spectrum, by frozen waves, found no imaginary mode at its own wavevectors.", "The remaining notes are on the crystal's structure and ground state.", "The magnetic order is undecided, since most of the net moment is that of Fe spins, alone or in chains or layers, on which the other spins' couplings largely cancel, and no order was obtained that differs only in that these alternate.", "A non-collinear magnetic order, of which none was calculated, is likely to be lower.", "In its magnetic order, a distortion shifts atoms by up to 0.02 Å, which is averaged out in the structure that is given."]}, "run_times": {"this_property": ["Drawing of randomly displaced supercells: 2 s on 4 vCPUs (Intel Xeon).", "r²SCAN+U single point, 66 runs (spin-polarised): from 17 s (92 atoms, 2 k-points) to 71 s (115 atoms, 2×2×2 k-mesh) on 16 vCPUs (AMD EPYC), summing to 37 min.", "PBEsol+U single point (23 atoms, 32 k-points, spin-polarised): 29 s on 4 vCPUs (AMD EPYC).", "PBEsol+U single point (23 atoms, 120 k-points, spin-polarised): 28 s on 16 vCPUs (AMD EPYC).", "PBEsol+U relaxation (23 atoms, 32 k-points, spin-polarised, 6 steps): 19 s on 16 vCPUs (AMD EPYC).", "PBEsol+U single point with band energies, 2 runs (23 atoms, 120 k-points, spin-polarised): 29 s (bands at 33 k-points) and 49 s (bands at 89 k-points) on 16 vCPUs (AMD EPYC).", "PBEsol+U DFPT permittivity and Born charges with their ground state (23 atoms, 48 k-points, 360-point k-mesh for the field's response in a reduced basis, spin-polarised): 9.3 min on 32 vCPUs (AMD EPYC).", "phono3py and FourPhonon, phonon Boltzmann transport with three-phonon scattering and randomly sampled four-phonon processes, after a fit of force constants to given forces (23 atoms, 225 three-phonon q-points): 2.5 min on 16 vCPUs (AMD EPYC).", "Together these used 16 vCPU-hours."]}}